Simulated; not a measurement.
{"formula": "Cu2ZnGeS4", "space_group": "I-4", "property": "second-order optical susceptibility", "method": {"name": "r²SCAN perturbation theory to third order, for the electrons at low frequency with the ions held", "program": "The DFT code, with our own scripts for the figures over directions", "known_error": "In our tests on CdTe, ZnGeP₂, GaAs and ZnO, whose gaps in r²SCAN are under 1.5 eV, the largest entries were 1.2, 1.2, 1.35 and 3.2 times those measured with infrared light (ZnO's by Zu et al., arXiv:2304.14532), and a smaller entry was far rougher."}, "notes": ["The response has local fields but no excitons, and keeps r²SCAN's own gap, which is about 1.0 eV on its k-mesh, though a mesh can miss the band edges.", "d is half of χ⁽²⁾, in Voigt's notation with x, y and z along a, b and c. Symmetry, and Kleinman's at low frequency, gives the entries that aren't listed, and all change sign in the inverted crystal.", "A powder's d is Kurtz and Perry's root mean square over orientations, which ignores phase matching. The largest d is a size, without its sign.", "Miller's ratio is the powder's d over the cube of the mean linear susceptibility.", "The remaining notes are on the crystal's structure and ground state.", "r²SCAN puts Cu's and Ag's filled d levels too high, so such a compound's gap is typically 0.6 to 1.1 eV too narrow, and can close."], "caution": "Some of these results are doubtful; see the notes after them.", "values": {"powder_d_pm_per_V": 36.9, "largest_d_with_pump_and_harmonic_polarised_alike_pm_per_V": 50.5, "light_polarised_for_that_d": "at θ = 55° from z and φ = 28° from x", "d_pm_per_V": {"d14": -36.4, "d31": -24.2}, "refractive_indices_for_light_polarised": {"across c": 2.868, "along c": 2.859}, "miller_ratio_pm_per_V": 0.099}, "measured": ["Measured: refractive index 2.65 (at 886 nm, variable-angle spectroscopic ellipsometry)."], "structure": {"cell": {"a": 5.307, "c": 10.524}, "sites": [["Cu", "2a", 0, 0, 0], ["Cu", "2c", 0, 0.5, 0.25], ["Zn", "2b", 0, 0, 0.5], ["Ge", "2d", 0, 0.5, 0.75], ["S", "8g", 0.2423, 0.2501, 0.8729]], "relaxed_in": "r²SCAN", "starting_structure": "a calculated one from the Materials Cloud three-dimensional crystals database, as copied in the data set Massive Atomic Diversity"}, "ground_state": {"method": "r²SCAN", "program": "dft", "energy_above_hull_meV_per_atom": 0, "magnetic_order": "none"}, "notes_on_the_results": {"notes": ["The k-points, the basis and the real-space grids leave an error of up to about 6% of the largest entry of χ⁽²⁾. That is the program's own bound, whose part from the k-points was 2 to 25 times the true error in our tests. Where copper's 3d shell is filled, it lies too high in r²SCAN, which tends to make the gap far too narrow, so the electrons' response may be several times too large."]}, "run_times": {"this_property": ["r²SCAN DFPT Raman tensors and χ⁽²⁾ with their ground state (8 atoms, 5×5×5 k-mesh, 640-point k-mesh for the field's response in a reduced basis): 62 min on 16 vCPUs (AMD EPYC)."]}}